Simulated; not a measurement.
{"formula": "CuVP2S6", "space_group": "P1", "property": "refractive index and optical absorption", "method": {"name": "r²SCAN+rVV10 by independent particles, moved to HSE06's gap, without excitons, local fields, phonons or spin–orbit coupling", "program": "dft", "known_error": "We have no test on magnets, and in our tests on 54 other crystals with direct gaps over 1.2 eV, it missed the refractive index measured below the gap by 3% on average."}, "notes": ["HSE06 can open a false gap in a magnetic chalcogenide, pnictide or intermetallic compound of V, Cr, Fe, Co or Ni that is really a metal, or make a real gap far too wide: in one of our tests three times the measured one.", "The onsets share the error of HSE06's gap. In our tests on 44 magnetic insulators of 3d metals, HSE06 missed the measured gap, mostly an edge of absorption, by 0.7 eV on average, and was usually too wide.", "Coordinates of k are in the reciprocal axes of the conventional cell.", "The remaining notes are on the crystal's structure and ground state.", "Without a U, the gap in r²SCAN+rVV10 of a compound with moments on an open d shell can be several times too narrow.", "r²SCAN+rVV10 can choose the wrong magnetic order, or give one to a crystal that really has none."], "caution": "Some of these results are doubtful; see the notes after them.", "structure": {"cell": {"a": 5.961, "b": 6.019, "c": 6.731, "alpha": 81.67, "beta": 73.09, "gamma": 59.56}, "sites": [["Cu", "1a", 0, 0, 0], ["V", "1a", 0.7071, 0.6831, 0.7711], ["P", "1a", 0.3437, 0.3401, 0.9496], ["P", "1a", 0.4522, 0.3355, 0.6113], ["S", "1a", 0.131, 0.3606, 0.5449], ["S", "1a", 0.3557, 0.9927, 0.0442], ["S", "1a", 0.5016, 0.6548, 0.5343], ["S", "1a", 0.6243, 0.3767, 0.0374], ["S", "1a", 0.7949, 0.9993, 0.5304], ["S", "1a", 0.9648, 0.6477, 0.0346]], "relaxed_in": "r²SCAN+rVV10", "starting_structure": "a calculated one from the Materials Project"}, "values": {"refractive_index_at_long_wavelengths": 2.6, "electronic_permittivity": 6.76, "refractive_index_at_589_nm": 3.13, "refractive_index_at_589_nm_by_polarisation": {"at 32° from c": 2.67, "at 27° from b": 3.3, "at 16° from a": 3.37}, "birefringence_at_long_wavelengths": 0.427, "birefringence_at_589_nm": 0.704, "abbe_number": null, "onset_of_direct_absorption_at_1_per_μm_eV": 2.04, "onset_above_band_gap_eV": 0.14, "onset_of_direct_absorption_at_10_per_μm_eV": 2.33, "direct_absorption_at_589_nm_per_μm": 4.5, "efficiency_of_an_ideal_solar_cell_0.5_μm_thick_by_direct_absorption_percent": 20.0}, "ground_state": {"method": "r²SCAN+rVV10", "program": "dft", "energy_above_hull_meV_per_atom": 18, "magnetic_order": "ferromagnetic", "kind_of_order_is_decided_in_this_method": false}, "notes_on_the_results": {"notes": ["Every transition is moved up by 1.32 eV, which makes the least direct gap 2.01 eV, as in HSE06. The band gap in HSE06 is 1.91 eV, and without phonons nothing is absorbed between the two.", "The transition across r²SCAN+rVV10's least direct gap, at a point near k = (0.17, 0.33, −0.35), is weak: its Kane energy 2|p|²/m is 0.02 eV, as a mean over polarisations. No transition at that point up to 3.0 eV higher has a mean Kane energy of 1 eV.", "The polarisations' onsets lie close together: their spread, from where one reaches 1 per μm to where all do, is 0.07 eV.", "Up to 9 eV, the mean ε₂, smoothed, has peaks of 2.1 at 2.3 eV, 8.2 at 5.3 eV and 8.7 at 6.4 eV.", "Light of 589 nm lies above the direct gap, so the index there is the real part of a complex one, which we haven't tested and which can change fast with the wavelength. The mean index doesn't rise from 656 nm to 486, where it is 2.84 and 2.78, so it has no Abbe number.", "Sunlight (AM1.5G) offers 16.8 mA/cm² above the band gap of 1.91 eV, of which a film 500 nm thick on a mirror, with no reflection at its front, absorbs 13.5 by direct transitions. With only the radiative loss of a perfect absorber with that gap, a film's efficiency would be 20.0%. That is as uncertain as the absorption near the edge.", "The shift exceeds the gap that it corrects, so the strength of the absorption near the edge is uncertain. Where that absorption is strong, the index is uncertain too, even at long wavelengths. In a magnet one shift for all transitions is crude, and those within an ion's own shell, which colour many such crystals, are missing. Local fields would lower the index and the absorption most for light polarised perpendicular to its layers. In our tests on four layered semiconductors, that index less the one within the layers was 0.2 to 0.6 too high, so a large birefringence may be half the real one, and a small one many times too small or of the wrong sign.", "The remaining notes are on the crystal's structure and ground state.", "The magnetic order is undecided, since the lowest states are too close to rank with confidence.", "The gap depends on the order: in r²SCAN+rVV10 and on the same k-points, another state, with opposed spins and no net moment, has a gap that is 0.08 eV wider."]}, "run_times": {"this_property": ["HSE06 single point with band energies (10 atoms, 48 k-points, bands at 9 k-points, spin-polarised): 82 s on 16 vCPUs (AMD EPYC).", "r²SCAN+rVV10 single point with independent-particle optics, 2 runs (10 atoms, 256 k-points, spin-polarised): 85 s (1 k-point for the optics, 20 empty bands) and 6.8 min (44 empty bands) on 16 vCPUs (AMD EPYC).", "Together these used 2.5 vCPU-hours."]}}